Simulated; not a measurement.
{"formula": "Nb2CoZn3", "space_group": "P6_3/mmc", "property": "magnetocrystalline anisotropy and orbital moments", "method": {"name": "r²SCAN with spin–orbit coupling, in the projected form, by second variation, summed by tetrahedra", "program": "dft", "known_error": "On 20 ferromagnetic metals in our tests, given their measured structures and orders, it had the measured easy direction for 16 and the anisotropy constant within a factor of two for 10, but another order can reverse its sign. r²SCAN has no unique form for spins that can tilt. On 60 random magnets with small cells, in the DFT code but with smearing, older PAW data and coarser k-meshes, the spin–orbit part in its multicollinear form, which we trust less, differed from the projected form's by a median of 21%, and had the other sign for 6. In the projected form, second variation came within 10% of self-consistent runs for 56 of the 58 of those that had both."}, "notes": ["In the calculated order, spins are opposed in all of the Co–Co pairs at 4.08 Å and in none at 4.93 Å. The real crystal's pattern can be another.", "The anisotropy is for 0 K, and includes the dipolar energy. We haven't tested the orbital moments against measurements.", "The remaining notes are on the crystal's structure and ground state.", "r²SCAN puts the magnetic metals Cr, Fe and Co too low in energy beside many of their compounds, so one that has been made can seem unstable, most of all where that element is among its competing phases.", "r²SCAN can give a metal moments that are too large, or that the real one lacks, and can choose the wrong order."], "values": {"anisotropy_constant_MJ_per_m3": -0.16, "anisotropy_energy_meV_per_magnetic_atom": -0.084, "easy_plane_at_right_angles_to": "c", "direction_is_clear_of_the_k_point_error": true, "orbital_moments_μB": {"spins along c": {"Nb": 0.007, "Co": 0.084}, "spins along a": {"Nb": -0.001, "Co": 0.078}}}, "structure": {"cell": {"a": 4.928, "c": 8.17}, "sites": [["Nb", "4f", "1/3", "2/3", 0.0615], ["Co", "2a", 0, 0, 0], ["Zn", "6h", 0.831, 0.662, 0.25]], "relaxed_in": "r²SCAN", "starting_structure": "a calculated one from the Alexandria database"}, "ground_state": {"method": "r²SCAN", "program": "dft", "energy_above_hull_meV_per_atom": 58, "magnetic_order": "antiferromagnetic"}, "notes_on_the_results": {"notes": ["Spin–orbit coupling is added to the collinear state by second variation. In r²SCAN the spin moments within atomic spheres are Nb ±0.13, Co ±1.68 μB.", "The spins lie in the plane at right angles to c. Along c they cost 0.084 meV per magnetic atom more, so K = −0.157 MJ/m³, to within about 0.016 from the k-points and how they are summed.", "In meV per magnetic atom, the energy along a less that along c is made of −0.077 from spin–orbit coupling in second variation with smearing, +0.012 from removing the smearing and −0.019 from the dipolar fields between the atoms (without a sample's shape). Half the change in each element's spin–orbit energy is Nb −0.010, Co −0.031, Zn −0.038. That splits what two elements cause together equally between them, and would add up to the first part if second order were exact.", "Orbital moments are means over a site's atoms, projected on orthogonalised (Löwdin) atomic orbitals, in second variation, and positive where parallel to the atom's spin.", "The dipolar part is summed over the spin density of the run without spin–orbit coupling. It leaves out each atom's field on itself, taking an atom to be all the points that lie nearest to it. With touching spheres as the atoms, it would be −0.018 meV per magnetic atom, in place of −0.019.", "In its projected form, r²SCAN sees the spin density only along the direction that is being tested, so a tilt of the spins away from that direction has no exchange field.", "The finest k-mesh has 2,560 points. The directions' energies are summed on it by tetrahedra, which have no smearing but converge more slowly with the k-mesh. The density, the spin and orbital moments and the elements' shares have a Gaussian smearing of 0.1 eV. The PAW data and the cutoff, of 561 eV, are the defaults of the DFT code."]}, "run_times": {"this_property": ["r²SCAN single point (12 atoms, 320 k-points, spin-polarised): 37 s on 4 vCPUs (Intel Xeon).", "NumPy and SciPy, dipolar sum over the spin density: 7 s on 4 vCPUs (Intel Xeon).", "r²SCAN single point with force-theorem magnetic anisotropy, continued from the converged state (12 atoms, 320 k-points, 2,560-point k-mesh for the non-self-consistent bands, spin-polarised): 5.7 min on 4 vCPUs (Intel Xeon).", "Together these used 26 vCPU-minutes."]}}